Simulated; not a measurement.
{"formula": "Tl4SrMn3F12", "space_group": "Im-3m", "property": "magnetic ground state among collinear orders", "method": {"name": "r²SCAN+U (U = 1.7 eV on Mn)", "program": "dft", "known_error": "On oxides and halides with a U in our tests, it told rightly whether a magnet has a net moment or is an antiferromagnet in 158 of 184, missed measured ordered moments by 0.3 μB on average, and gave an order to 10 of 11 that really have none."}, "notes": ["The moments are spins alone, and a site's is that within a sphere whose radius is about 0.4 of its atom's shortest bond.", "The values with spin–orbit coupling rest on a further run, with no atom moved and the spins started along c. All the others leave it out.", "In our tests on five chlorides and bromides, the gap in r²SCAN with a U was up to 1.5 eV too narrow. We have tested no fluoride, whose gap may be several eV too narrow.", "With spin–orbit coupling a gap in r²SCAN+U is usually too narrow, so it needn't be nearer the real one than the gap without."], "caution": "Some of these results are doubtful; see the notes after them.", "values": {"magnetic_order": "antiferromagnetic", "kind_of_order_is_decided_in_this_method": true, "net_moment_μB_per_formula_unit": 0.0, "site_moments_μB": {"Mn": [4.17, -4.17]}, "with_spin_orbit": {"sizes_of_spin_moments_μB": {"Mn": 4.17}}, "without_it_on_the_same_k_points": {"sizes_of_spin_moments_μB": {"Mn": 4.17}}, "list_of_orders": [{"order": "the ground state's order (spins opposed in all of the Mn–Mn pairs at 4.36 Å)", "energy_meV_per_magnetic_atom": -15.7}, {"order": "spins opposed in 2/3 of the Mn–Mn pairs at 4.36 Å", "energy_meV_per_magnetic_atom": -10.9}, {"order": "spins opposed in 1/3 of the Mn–Mn pairs at 4.36 Å", "energy_meV_per_magnetic_atom": -5.2}, {"order": "parallel spins", "energy_meV_per_magnetic_atom": 0}]}, "structure": {"cell": {"a": 8.719}, "sites": [["Tl", "8c", 0.25, 0.25, 0.25], ["Sr", "2a", 0, 0, 0], ["Mn", "6b", 0, 0.5, 0.5], ["F", "12d", 0.25, 0, 0.5], ["F", "12e", 0.2666, 0, 0]], "relaxed_in": "r²SCAN+U (U = 1.7 eV on Mn)", "starting_structure": "a calculated one from the Alexandria database"}, "ground_state": {"method": "r²SCAN+U", "program": "dft", "energy_above_hull_meV_per_atom": 44}, "notes_on_the_results": {"notes": ["By their coarse meshes of k-points, the list's energies can be several meV off.", "Spins are opposed in all of the Mn–Mn pairs at 4.36 Å and in none at 6.17 Å. The spins form alternating (111) layers, 2.5 Å apart. The pairs that F bridges at over 140° are Mn–F–Mn at 4.36 Å (180°), all opposed.", "This is the lowest state found from four collinear starts. The list's distances and energies, per Mn, are from rougher runs with fewer k-points, on the structure relaxed from parallel spins. With the full k-points, and relaxed only where that promised a gain, this state lies 16.1 meV per Mn below parallel spins.", "The ground state's band edges weren't searched for again with spin–orbit coupling, so its gap with that may be too wide."]}}